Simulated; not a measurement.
{"formula": "BaMg2Ge", "space_group": "P4/nmm", "property": "electric field gradients and quadrupole couplings", "method": {"name": "r²SCAN", "program": "dft", "known_error": "In our tests on 74 crystals, 83 quadrupole couplings of various elements lay typically 10% from the measured ones, and within 25% four times in five, though small ones can be far off."}, "notes": ["The gradients are for atoms at rest. Vzz is the tensor's principal value of largest size. A coupling is the size of eQVzz/h, for the isotope's tabulated quadrupole moment Q (Stone, IAEA, INDC(NDS)-0833, 2021). A site's number counts its element's sites in the structure's order."], "caution": "Some of these results are doubtful; see the notes after them.", "values": {"sites": {"Ba": {"Vzz_1e21_V_per_m2": 9.18, "asymmetry": 0.0, "isotope": "137Ba", "quadrupole_coupling_size_MHz": 52.4, "highest_NQR_line_MHz": 26.2}, "Mg1": {"Vzz_1e21_V_per_m2": -0.12, "asymmetry": 0.0, "Vzz_axis": "along c", "isotope": "25Mg", "quadrupole_coupling_size_MHz": 0.596, "highest_NQR_line_MHz": 0.179}, "Mg2": {"Vzz_1e21_V_per_m2": -0.74, "asymmetry": 0.0, "Vzz_axis": "along c (towards a neighbouring Ge)", "isotope": "25Mg", "quadrupole_coupling_size_MHz": 3.55, "highest_NQR_line_MHz": 1.07}, "Ge": {"Vzz_1e21_V_per_m2": 7.28, "asymmetry": 0.0, "isotope": "73Ge", "quadrupole_coupling_size_MHz": 34.5, "highest_NQR_line_MHz": 5.75}}}, "structure": {"origin_choice": 2, "cell": {"a": 4.611, "c": 10.766}, "sites": [["Ba", "2c", 0.25, 0.25, 0.2535], ["Mg", "2a", 0.75, 0.25, 0], ["Mg", "2c", 0.25, 0.25, 0.5774], ["Ge", "2c", 0.25, 0.25, 0.8505]], "relaxed_in": "r²SCAN", "starting_structure": "a calculated one from the Alexandria database"}, "ground_state": {"method": "r²SCAN", "program": "dft", "energy_above_hull_meV_per_atom": 91, "magnetic_order": "none"}, "notes_on_the_results": {"notes": ["At Ba and Ge, a coarser mesh of k-points may change the gradient by up to a quarter, or by 0.04 × 10²¹ V/m² where it is small."]}, "run_times": {"this_property": ["r²SCAN single point with electric field gradients (8 atoms, 1,690 k-points): 9 s on 16 vCPUs (AMD EPYC).", "r²SCAN single point with electric field gradients (8 atoms, 784 k-points): 23 s on 4 vCPUs (Intel Xeon).", "Together these used 3.9 vCPU-minutes."]}}